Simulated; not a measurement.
{"formula": "La3Mg5Ag2", "space_group": "P4/mbm", "property": "plasma frequency and Fermi velocity", "method": {"name": "r²SCAN", "program": "The DFT code and BoltzTraP2 26.3.1", "known_error": "In our tests on 28 metals, its plasma frequencies missed the measured ones by 13% in the median and were mostly too high, most of all in the magnets Fe and FeSn, at 1.7 and 2.6 times the measured."}, "notes": ["BoltzTraP2 interpolated the bands from 54 irreducible k-points. The sums over the Fermi surface are at 300 K, without spin–orbit coupling. The plasma frequency is Drude's, unscreened. All electrons are taken to have one mean free path λ, which isn't calculated. Correlations that make electrons heavier are left out.", "These are the figures of the magnetic order that is given, and can change much with that order."], "caution": "The crystal's structure or ground state is in some doubt; see the notes after the results.", "values": {"plasma_frequency_eV": 2.33, "rms_fermi_velocity_1e5_m_per_s": 2.95, "resistivity_times_mean_free_path_1e-16_ohm_m2": 28.9, "lowest_plasma_frequency_eV": 1.42, "highest_plasma_frequency_eV": 3.5, "resistivity_times_mean_free_path_along_best_axis_1e-16_ohm_m2": 13.7, "resistivity_times_mean_free_path_along_worst_axis_1e-16_ohm_m2": 64.9, "spin_polarisation_of_current_percent": 4}, "structure": {"cell": {"a": 10.888, "c": 4.508}, "sites": [["La", "2a", 0, 0, 0], ["La", "4g", 0.1796, 0.6796, 0], ["Mg", "2c", 0, 0.5, 0.5], ["Mg", "8j", 0.063, 0.224, 0.5], ["Ag", "4g", 0.3858, 0.8858, 0]], "relaxed_in": "r²SCAN", "starting_structure": "a calculated one from the Alexandria database"}, "ground_state": {"method": "r²SCAN", "program": "dft", "energy_above_hull_meV_per_atom": 19, "magnetic_order": "ferromagnetic", "kind_of_order_is_decided_in_this_method": false}, "notes_on_the_results": {"notes": ["The plasma frequency is 1.42 eV in the ab plane and 3.50 along c, with a root mean square of 2.33.", "The resistivity times λ is 64.9 × 10⁻¹⁶ Ω m² in the ab plane and 13.7 along c, with a harmonic mean of 28.9.", "The mean plasma frequency is 1.68 eV for the majority spin and 1.62 eV for the minority spin, which add in squares. In these sums the two spins have 0.32 and 0.32 states per eV and atom, with root-mean-square velocities of 3.01 and 2.90 × 10⁵ m/s. With one relaxation time, the current's spin polarisation is 4%, in favour of the majority spin.", "The remaining notes are on the crystal's structure and ground state.", "The magnetic order is undecided, since a rougher run with opposed spins, which are slight within the atomic spheres, ended near or below parallel spins and wasn't followed up. DFT often gives a metal weak moments that the real one lacks, so this one's may not be real."]}, "run_times": {"this_property": ["r²SCAN single point with band energies, 3 runs (20 atoms, 192 k-points, spin-polarised): from 45 s (bands at 24 k-points) to 3.0 min (bands at 320 k-points) on 16 vCPUs, summing to 6.2 min.", "BoltzTraP2, band interpolation and Boltzmann transport, 2 runs (20 atoms, 24 bands): 4 s (24 irreducible k-points) and 4 s (54 irreducible k-points) on 4 vCPUs (AMD EPYC).", "Together these used 1.7 vCPU-hours."]}}